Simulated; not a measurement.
{"formula": "P4S10", "space_group": "P-1", "property": "relaxed structure and formation energy", "method": {"name": "r²SCAN+rVV10", "program": "dft", "known_error": "On crystals of molecules or chains in our tests, it missed measured formation enthalpies by 0.07 eV per atom and volumes by 3% on average. Its competing phases and elements may have used any of our builds. Put on one zero, their energies agreed within 0.13 meV per atom in nine of ten, but about one magnetic run in fifty ended in another state."}, "notes": ["A learned potential took the relaxation's first steps, and DFT finished it. No distortion of lower symmetry was looked for, except any that an order of spins or orbitals brings, so the crystal may be unstable against one.", "The hull is built from a list of measured and predicted phases of these elements, in the same method. Most of those were relaxed by a learned potential and then loosely by DFT, which in a few left the potential's cell as it was.", "The cohesive energy is relative to free atoms, and not to free molecules.", "A label such as P1 counts that element's sites, in the structure's order.", "In a crystal of molecules, the gap in r²SCAN+rVV10 was typically 35 to 45% narrower than by G₀W₀ in our tests."], "caution": "Some of these results are doubtful; see the notes after them.", "values": {"formation_energy_eV_per_atom": -0.21, "energy_above_hull_meV_per_atom": 0, "cohesive_energy_eV_per_atom": 3.42, "band_gap_eV": 2.65, "gap_is_direct": false, "least_direct_gap_eV": 2.67, "density_g_per_cm3": 2.11, "volume_Å3_per_atom": 25.03, "magnetic_order": "none", "dimensions_of_bonding": 0, "is_polar": false, "nearest_neighbours_Å": {"P–S": 1.91}, "neighbours": {"P1, P2, P3 and P4": "4 S at 1.91 to 2.11 Å", "S1, S2, S3, S5, S6 and S10": "2 P at 2.10 to 2.11 Å (109 to 110° apart)", "S4, S7, S8 and S9": "1 P at 1.91 to 1.92 Å"}, "lowest_mixture_of_other_formulas": [{"formula": "P4S9", "space_group": "P2_1/c", "share_of_atoms": 0.743, "formation_energy_eV_per_atom": -0.213, "structure_is_from": "the Materials Project"}, {"formula": "P2S7", "space_group": "P-1", "share_of_atoms": 0.257, "formation_energy_eV_per_atom": -0.174, "structure_is_from": "the Materials Project"}], "energy_above_that_mixture_meV_per_atom": -6}, "measured": ["Measured: density 2.09 g/cm³ (P4S10).", "Measured: density 2.09 g/cm³ (290 K, triclinic).", "Measured: density 2.03 g/cm³ (triclinic).", "Measured: formation enthalpy -308.9 kJ/mol (298 K)."], "structure": {"cell": {"a": 9.062, "b": 9.178, "c": 9.206, "alpha": 92.58, "beta": 101.36, "gamma": 109.86}, "sites": [["P", "2i", 0.0933, 0.3397, 0.2853], ["P", "2i", 0.1819, 0.8464, 0.0403], ["P", "2i", 0.2563, 0.5836, 0.8136], ["P", "2i", 0.2692, 0.9387, 0.7014], ["S", "2i", 0.0093, 0.4866, 0.7122], ["S", "2i", 0.0224, 0.8403, 0.5968], ["S", "2i", 0.0643, 0.2508, 0.0627], ["S", "2i", 0.2077, 0.9287, 0.2425], ["S", "2i", 0.2868, 0.674, 0.0366], ["S", "2i", 0.2954, 0.0279, 0.9233], ["S", "2i", 0.3187, 0.43, 0.3749], ["S", "2i", 0.3445, 0.4221, 0.8075], ["S", "2i", 0.3738, 0.107, 0.5988], ["S", "2i", 0.3731, 0.7653, 0.6976]], "relaxed_in": "r²SCAN+rVV10", "before_relaxation": {"source": "a calculated one from the Materials Project", "space_group": "P-1", "cell": {"a": 9.321, "b": 9.461, "c": 9.462, "alpha": 92.59, "beta": 101.08, "gamma": 109.13}, "sites": [["P", "2i", 0.0837, 0.3372, 0.2819], ["P", "2i", 0.1798, 0.842, 0.034], ["P", "2i", 0.2584, 0.5902, 0.8139], ["P", "2i", 0.264, 0.9328, 0.7042], ["S", "2i", 0.0205, 0.4969, 0.7158], ["S", "2i", 0.0265, 0.8376, 0.6042], ["S", "2i", 0.0575, 0.2524, 0.0658], ["S", "2i", 0.2027, 0.9195, 0.23], ["S", "2i", 0.2848, 0.6767, 0.0299], ["S", "2i", 0.2872, 0.0175, 0.9197], ["S", "2i", 0.2997, 0.424, 0.3701], ["S", "2i", 0.3477, 0.4359, 0.8089], ["S", "2i", 0.3622, 0.0941, 0.603], ["S", "2i", 0.3682, 0.7666, 0.7011]]}}, "notes_on_the_results": {"notes": ["Through its 4 S, each P shares corners with 3 P (P–S–P 109 to 110°).", "The strongest bonds, judged by their lengths, form separate P₄S₁₀ groups, and the shortest contact between those is S–S at 3.41 Å.", "The formation energy is relative to black P (measured enthalpies usually start from red P or else from white P, which lies higher) and orthorhombic S₈.", "Learned potentials relaxed some other structures of this formula and put them higher, and DFT didn't calculate them, so one may still be lower.", "No moments survive from a start with parallel spins.", "The band gap is indirect, from a point near k = (0.31, −0.63, 0.22) to a point near k = (0.14, −0.54, 0.44). At their nearest, the two edges' k-points lie 0.18 Å⁻¹ apart. The least direct gap lies at a point near k = (0.17, −0.58, 0.39). Here k is in the reciprocal axes of the conventional cell."]}, "run_times": {"relaxation_and_ground_state": ["The learned potential PET-MAD, first guess at the structure, which DFT may not use (28 atoms): 17 s on 4 vCPUs (AMD EPYC).", "r²SCAN+rVV10 single point (28 atoms, 18 k-points, spin-polarised): 13 s on 16 vCPUs (AMD EPYC).", "r²SCAN+rVV10 relaxation, 2 runs (28 atoms): 16 s (18 k-points, 7 steps) and 17 s (60 k-points, 2 steps) on 16 vCPUs (AMD EPYC).", "r²SCAN+rVV10 single point with band energies, 3 runs (28 atoms, 18 k-points): from 16 s (bands at 45 k-points) to 20 s (bands at 77 k-points) on 16 vCPUs (AMD EPYC), summing to 53 s.", "Together these used 28 vCPU-minutes."]}}